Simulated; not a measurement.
{"formula": "Y2NiIrSi4", "space_group": "Amm2", "property": "plasma frequency and Fermi velocity", "method": {"name": "r²SCAN", "program": "The DFT code and BoltzTraP2 26.3.1", "known_error": "In our tests on 28 metals, its plasma frequencies missed the measured ones by 13% in the median and were mostly too high, most of all in the magnets Fe and FeSn, at 1.7 and 2.6 times the measured."}, "notes": ["BoltzTraP2 interpolated the bands from 643 irreducible k-points. The sums over the Fermi surface are at 300 K, without spin–orbit coupling. The plasma frequency is Drude's, unscreened. All electrons are taken to have one mean free path λ, which isn't calculated. Correlations that make electrons heavier are left out."], "values": {"plasma_frequency_eV": 4.53, "rms_fermi_velocity_1e5_m_per_s": 5.87, "resistivity_times_mean_free_path_1e-16_ohm_m2": 15.1, "lowest_plasma_frequency_eV": 2.59, "highest_plasma_frequency_eV": 5.31, "resistivity_times_mean_free_path_along_best_axis_1e-16_ohm_m2": 10.8, "resistivity_times_mean_free_path_along_worst_axis_1e-16_ohm_m2": 43.8}, "structure": {"cell": {"a": 4.039, "b": 4.068, "c": 16.578}, "sites": [["Y", "2a", 0, 0, 0], ["Y", "2b", 0.5, 0, 0.2108], ["Ni", "2a", 0, 0, 0.778], ["Ir", "2b", 0.5, 0, 0.4241], ["Si", "2a", 0, 0, 0.3474], ["Si", "2a", 0, 0, 0.6434], ["Si", "2b", 0.5, 0, 0.5654], ["Si", "2b", 0.5, 0, 0.8474]], "relaxed_in": "r²SCAN", "starting_structure": "a calculated one from the Open Quantum Materials Database"}, "ground_state": {"method": "r²SCAN", "program": "dft", "energy_above_hull_meV_per_atom": 23, "magnetic_order": "none"}, "notes_on_the_results": {"notes": ["The plasma frequency is 5.31 eV along a, 5.17 along b and 2.59 along c, with a root mean square of 4.53. On their own k-mesh, these sums have 0.39 states per eV and atom at the Fermi level.", "The resistivity times λ is 10.8 × 10⁻¹⁶ Ω m² along a, 12.0 along b and 43.8 along c, with a harmonic mean of 15.1."]}, "run_times": {"this_property": ["r²SCAN single point with band energies (8 atoms, 320 k-points, bands at 102 k-points): 23 s on 4 vCPUs (AMD EPYC).", "r²SCAN single point with band energies, 4 runs (8 atoms, 320 k-points): from 12 s (bands at 258 k-points) to 21 s (bands at 320 k-points) on 16 vCPUs (AMD EPYC), summing to 66 s.", "BoltzTraP2, band interpolation and Boltzmann transport, 3 runs (8 atoms, 4 bands): from 5 s (102 irreducible k-points) to 5 s (643 irreducible k-points) on 4 vCPUs (AMD EPYC), summing to 15 s.", "Together these used 20 vCPU-minutes."]}}